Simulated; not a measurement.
{"formula": "La2Cu2In3", "space_group": "C2/m", "property": "Bader charges", "method": {"name": "r²SCAN, with Bader's analysis of the density", "program": "our DFT code", "known_error": "In our tests on over 100 crystals, our DFT code's and VASP's mean charges of an element differed by 0.01 e in the median, and by about 0.3 e at most, in perchlorates, where our DFT code's match a calculation with all the electrons."}, "notes": ["Sites are numbered by element in the order of the structure's list, and are given only where an element's atoms differ by 0.05 e or more.", "A Bader charge is not an oxidation state: in a salt it's usually smaller, and in an alloy it also counts how the atoms share the space.", "Our own script averages the atoms' charges, and gives any maximum of the density on a bond between two like atoms of a non-metal or metalloid to those atoms.", "Electrons between the atoms, as in an electride, count as an atom's unless the density has a maximum there."], "structure": {"cell": {"a": 11.069, "b": 4.428, "c": 7.726, "beta": 118.65}, "sites": [["La", "4i", 0.3669, 0, 0.2175], ["Cu", "4i", 0.3515, 0, 0.8053], ["In", "2a", 0, 0, 0], ["In", "4i", 0.141, 0, 0.4446]], "relaxed_in": "r²SCAN", "starting_structure": "a calculated one from the Alexandria database"}, "values": {"mean_charges_e": {"La": 1.3, "Cu": -0.7, "In": -0.4}, "charges_of_unlike_sites_e": {"In1": -0.49, "In2": -0.35}, "mean_basin_volumes_Å3": {"La": 24.8, "Cu": 19.3, "In": 26.0}}, "ground_state": {"method": "r²SCAN", "program": "our DFT code", "energy_above_hull_meV_per_atom": 87, "magnetic_order": "none"}, "run_times": {"this_property": ["Our DFT code, r²SCAN single point with Bader charges (7 atoms, 525 k-points): 29 s on 4 vCPUs (AMD EPYC)."]}}